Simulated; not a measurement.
{"formula": "MgGaAlSe4", "space_group": "I-4", "property": "Pockels effect", "method": {"name": "r²SCAN perturbation theory for χ⁽²⁾, the Raman tensors and the Born charges, and r²SCAN+rVV10 finite displacements for the vibrations at Γ, in a clamped cell at 0 K and at low optical frequency", "program": "The DFT code, with our own scripts for combining those by Veithen, Gonze and Ghosez's formula", "known_error": "In our tests on ten bulk crystals with gaps over 1.5 eV in r²SCAN, a main entry was typically 16% from the measured one and 0.6 to 1.3 times it, but three or four times off against films of AlN and GaN, and other entries were rougher."}, "notes": ["r is in Voigt's notation, with x, y and z along a, b and c. Symmetry gives the entries that aren't listed, and all change sign in the inverted crystal.", "Each largest value is over all polarisations of the light and directions of the field. The field's sense, which isn't given, is the one that makes r positive, and its parts' signs follow that.", "A field E changes the refractive index n by −n³rE/2.", "The remaining notes are on the crystal's structure and ground state.", "The gap in r²SCAN+rVV10 is typically 20 to 30% too narrow, by our tests."], "structure": {"cell": {"a": 5.734, "c": 10.713}, "sites": [["Mg", "2a", 0, 0, 0], ["Ga", "2c", 0, 0.5, 0.25], ["Al", "2b", 0, 0, 0.5], ["Se", "8g", 0.2318, 0.2414, 0.6338]], "relaxed_in": "r²SCAN+rVV10", "starting_structure": "a calculated one from the Open Quantum Materials Database"}, "values": {"largest_r_pm_per_V": 2.59, "largest_n3r_pm_per_V": 32.6, "largest_n3r_over_the_permittivity_along_the_field_pm_per_V": 4.09, "of_the_largest_r": {"light_polarised": "at θ = 56° from z and φ = −36° from x", "field": "at θ = 52° from z and φ = −40° from x", "electrons_part_pm_per_V": 2.65, "ions_part_pm_per_V": -0.06, "clamped_permittivity_along_the_field": 8.06, "vibrations_that_give_most": [{"frequency_cm-1": 225, "part_pm_per_V": -0.25, "kinetic_energy": "52% on Se and 48% on Ga"}, {"frequency_cm-1": 114, "part_pm_per_V": 0.22, "kinetic_energy": "66% on Se, 19% on Ga and 10% on Mg"}, {"frequency_cm-1": 83, "part_pm_per_V": 0.13, "kinetic_energy": "82% on Se and 10% on Mg"}]}, "r_pm_per_V": {"r63": -2.2, "r41": -2.15, "r13": 0.7, "r51": 0.53}, "electrons_parts_pm_per_V": {"r63": -2.25, "r41": -2.16, "r13": 0.73, "r51": 0.7}, "ions_parts_pm_per_V": {"r63": 0.05, "r41": 0.01, "r13": -0.03, "r51": -0.16}, "refractive_indices_for_light_polarised": {"across c": 2.309, "along c": 2.361}}, "ground_state": {"method": "r²SCAN+rVV10", "program": "dft", "energy_above_hull_meV_per_atom": 1, "magnetic_order": "none"}, "notes_on_the_results": {"notes": ["The electrons' response keeps r²SCAN's own gap, which is about 3.0 eV on its k-mesh, though a mesh can miss the band edges. The cell is clamped, as above its acoustic resonances, so the part that a piezoelectric strain adds is left out.", "The product n³r is largest for about the same light and field as r.", "The ratio of n³r to the clamped permittivity along the field is largest for about the same light and field as n³r. That permittivity is 7.92."]}, "run_times": {"this_property": ["r²SCAN DFPT Raman tensors and χ⁽²⁾ with their ground state (7 atoms, 4×4×4 k-mesh, 6×6×6 k-mesh for the density and further k-points of its own for the field's response): 65 s on 16 vCPUs (AMD EPYC).", "r²SCAN+rVV10 finite-difference Γ-point phonons with their ground state (7 atoms, 5×5×5 k-mesh): 96 s on 16 vCPUs (Intel Xeon).", "r²SCAN DFPT permittivity and Born charges with their ground state (7 atoms, 5×5×5 k-mesh, further k-points of its own for the field's response): 21 s on 16 vCPUs (Intel Xeon).", "Together these used 49 vCPU-minutes."]}}